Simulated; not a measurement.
{"formula": "Ba11Cd8Bi14", "space_group": "C2/m", "property": "band gap", "method": {"name": "HSE06, without phonons or spin–orbit coupling, but for the values that name the coupling", "program": "dft", "known_error": "In our tests HSE06 closed several narrow gaps, of up to 0.3 eV, and an optical one of 0.75 eV. A zero can also be false where the real crystal has a lower symmetry."}, "values": {"band_gap_eV": 0.0, "band_gap_with_spin_orbit_eV": 0.0}, "structure": {"cell": {"a": 28.636, "b": 4.907, "c": 16.921, "beta": 91.47}, "sites": [["Ba", "2a", 0, 0, 0], ["Ba", "4i", 0.1181, 0, 0.163], ["Ba", "4i", 0.1553, 0, 0.9027], ["Ba", "4i", 0.2431, 0, 0.7082], ["Ba", "4i", 0.3543, 0, 0.4615], ["Ba", "4i", 0.4897, 0, 0.632], ["Cd", "4i", 0.0942, 0, 0.6895], ["Cd", "4i", 0.1214, 0, 0.3924], ["Cd", "4i", 0.2988, 0, 0.9594], ["Cd", "4i", 0.4406, 0, 0.1568], ["Bi", "4i", 0.0084, 0, 0.7902], ["Bi", "4i", 0.0586, 0, 0.524], ["Bi", "4i", 0.2271, 0, 0.4556], ["Bi", "4i", 0.2417, 0, 0.1153], ["Bi", "4i", 0.3518, 0, 0.2574], ["Bi", "4i", 0.3648, 0, 0.692], ["Bi", "4i", 0.4065, 0, 0.986]], "relaxed_in": "r²SCAN+rVV10", "starting_structure": "a calculated one from the Materials Project"}, "ground_state": {"method": "r²SCAN+rVV10", "program": "dft", "energy_above_hull_meV_per_atom": 1, "band_gap_eV": 0.0, "band_gap_with_spin_orbit_eV": 0.0, "magnetic_order": "none"}, "notes_on_the_results": {"notes": ["The valence and conduction bands overlap, by at least 0.20 eV.", "When HSE06 is made self-consistent with spin–orbit coupling, any gap is still under 0.05 eV.", "The remaining notes are on the crystal's structure and ground state.", "Spin–orbit coupling takes the ground state's density of states at the Fermi level from 0.12 to 0.08 per eV per atom."]}, "run_times": {"this_property": ["HSE06 single point with band energies, 2 runs (33 atoms): 92 s (5 k-points, bands at 9 k-points) and 2.8 min (10 k-points, bands at 3 k-points) on 32 vCPUs (Intel Xeon).", "HSE06+SOC single point with band energies (33 atoms, 10 k-points, bands at 2 k-points): 43 min on 8 vCPUs (Intel Xeon).", "Together these used 8.0 vCPU-hours."]}}